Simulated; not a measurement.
{"formula": "PtO2", "space_group": "P-3m1", "property": "effective masses", "method": {"name": "r²SCAN+rVV10 without spin–orbit coupling or phonons, as the bare bands' conductivity masses, averaged over each edge's carriers at 300 K", "program": "The DFT code and BoltzTraP2 26.3.1", "known_error": "We have no test on the edges of a gap that may lie between d levels, whose masses depend strongly on the functional."}, "notes": ["A carrier's mass is the harmonic mean over directions.", "The distance to the next band is the least at one k-point, among the states within 0.1 eV of the edge.", "Spin–orbit coupling on its heavy atoms can change the masses markedly.", "Coordinates of k are in the reciprocal axes of the conventional cell.", "The remaining notes are on the crystal's structure and ground state.", "A real form can lie above another if it is made at high pressure or temperature. DFT can also misrank two forms, as r²SCAN puts rutile above anatase, and hcp Co above bcc.", "In our tests on compounds of Rh, Ir, Pd, Pt or Au with oxygen or a halogen, the gap in r²SCAN+rVV10 was typically 30 to 50% narrower than HSE06's, which may itself be too wide."], "caution": "Some of these results are doubtful; see the notes after them.", "structure": {"cell": {"a": 3.122, "c": 4.024}, "sites": [["Pt", "1a", 0, 0, 0], ["O", "2d", "1/3", "2/3", 0.2308]], "relaxed_in": "r²SCAN+rVV10", "starting_structure": "a calculated one from the Materials Project"}, "values": {"electron_mass_mₑ": 0.95, "electron_masses_by_direction_mₑ": {"in the ab plane": 0.84, "along c": 1.3}, "electron_density_of_states_mass_mₑ": 3.3, "effective_density_of_conduction_states_at_300_K_per_cm3": 1.5e+20, "conduction_bottom_at": "near k = (0, 0.35, 0.32)", "distance_to_the_next_conduction_band_eV": 1.31, "hole_mass_mₑ": 2.5, "hole_masses_by_direction_mₑ": {"in the ab plane": 1.9, "along c": 6.6}, "hole_density_of_states_mass_mₑ": 10, "effective_density_of_valence_states_at_300_K_per_cm3": 8.2e+20, "valence_top_at": "near k = (0.03, 0.13, 0.47)", "distance_to_the_next_valence_band_eV": 1.32}, "ground_state": {"method": "r²SCAN+rVV10", "program": "dft", "energy_above_hull_meV_per_atom": 69, "magnetic_order": "none"}, "notes_on_the_results": {"notes": ["The gap of these bands, 1.67 eV, is well under HSE06's with spin–orbit coupling, 3.04, so their edges may be other states than the real ones, or have other shapes.", "The remaining notes are on the crystal's structure and ground state.", "The crystal lies 69 meV per atom above another structure of this formula, a measured one (COD 1530633) in space group Pnnm."]}, "run_times": {"this_property": ["r²SCAN+rVV10 single point with band energies, 6 runs (3 atoms, 288 k-points): from 4 s (bands at 2 k-points) to 9 s (bands at 289 k-points) on 4 vCPUs (AMD EPYC), summing to 37 s.", "BoltzTraP2, band interpolation and Boltzmann transport (3 atoms, 3 bands, 688 irreducible k-points): 22 s on 4 vCPUs (AMD EPYC).", "Together these used 3.9 vCPU-minutes."]}}